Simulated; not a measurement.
{"formula": "Sr2Au4ZnSn3", "space_group": "P-4m2", "property": "optical response and colour of a metal", "method": {"name": "r²SCAN", "program": "dft", "known_error": "In our tests on 21 metals, its reflectance near 633 nm missed the measured one by 4 percentage points in the median, but by 19 to 28 in copper, TiN and AuAl₂, and in an earlier test by 38 in VN."}, "notes": ["The spectrum is that of independent particles, without local fields or spin–orbit coupling. The free electrons' damping isn't calculated, but taken as 0.1 eV. The transitions between bands are smeared by 0.1 eV, and their lifetimes, which would smooth peaks and dips, are left out.", "A reflectance is a flat surface's at normal incidence, and the colour is that of its mirror reflection in daylight. They and ε are means over polarisations. The film is free-standing and has that mean ε, and the sunlight is AM1.5G. The sphere is far smaller than the wavelength, and a value for a range is a mean over photon energy. The dip is the lowest clear local minimum from 390 to 750 nm, and its place is only rough.", "r²SCAN puts the filled d bands of Au too high, so any transitions from them begin too low, in a true metal by some tenths of an eV.", "The lowest plasmon is taken as the first energy at which ε₁ rises through zero with an ε₂ under 2, or under 5 if that zero is sharp. The strongest peak of energy loss can lie far higher. Over 8 eV ε₁ often grazes zero, so the plasmon can be many eV wide, and another zero could have counted. Its energy hasn't been tested against measurement."], "values": {"unscreened_plasma_energy_of_free_electrons_eV": 4.94, "least_unscreened_plasma_energy_over_polarisations_eV": 4.62, "polarisation_of_plasmon_and_onset": "none, as they are those of the mean ε", "lowest_plasmon_eV": 11.38, "interband_onset_eV": null, "reflectance_percent": {"450 nm": 50, "550 nm": 64, "633 nm": 58, "650 nm": 57}, "permittivity_at_633_nm": {"ε1": -3.3, "ε2": 20}, "dip_in_reflectance": {"wavelength_nm": 670, "reflectance_percent": 57}, "interband_ε2": {"0.5 eV": 48, "0.75 eV": 32, "1 eV": 25, "1.25 eV": 21, "1.5 eV": 20, "2 eV": 19, "3 eV": 8.8, "5 eV": 5.6}, "plasmonic_quality_−ε1/ε2_at_633_nm": 0.17, "colour_CIELAB": {"L*": 83, "a*": -8, "b*": 9, "C*": 12}, "sunlight_absorbed_by_an_opaque_piece_percent": 37, "daylight_through_a_10_nm_film_percent": 25, "width_of_hyperbolic_range_eV": 0.0, "absorption_of_a_small_sphere_in_water_um2_per_um3": {"400 to 700 nm": 22, "700 to 1350 nm": 6.0}, "mean_interband_ε2_from_800_to_2500_nm": 27}, "structure": {"cell": {"a": 4.66, "c": 11.1}, "sites": [["Sr", "2g", 0, 0.5, 0.2476], ["Au", "1a", 0, 0, 0], ["Au", "1b", 0.5, 0.5, 0], ["Au", "2g", 0, 0.5, 0.6236], ["Zn", "1c", 0.5, 0.5, 0.5], ["Sn", "1d", 0, 0, 0.5], ["Sn", "2g", 0, 0.5, 0.8664]], "relaxed_in": "r²SCAN", "starting_structure": "a calculated one from the Alexandria database"}, "ground_state": {"method": "r²SCAN", "program": "dft", "energy_above_hull_meV_per_atom": 7, "magnetic_order": "none"}, "notes_on_the_results": {"notes": ["The free electrons' plasma energy is 4.94 eV (5.1 across c and 4.6 along c). With the transitions between bands, the lowest plasmon lies at 11.38 eV, where the mean ε₁ rises through zero and ε₂, with the free electrons' part, is 1.2.", "The mean ε₂ of the transitions between bands is already over 1 at 0.3 eV, the lowest energy that is looked at, so no onset is given. A clear window, in which it stays under 1 just above the plasmon, is looked for only where the plasmon lies under 5 eV.", "At 633 nm, depending on the polarisation, it reflects 57% across c and 61% along c, a contrast of 4 points.", "The absorption of a small sphere of it in water has no strong, clear peak between 0.5 and 5 eV, but rises to 86 μm² per μm³ by 5 eV. The sphere's plasmon needs ε₁ near −3.5 and a small ε₂.", "From 3.15 eV to 3.43 eV, ε₁ is negative for one polarisation and positive for another, and that is the widest of several such stretches. But to count as hyperbolic it has to be larger in size than ε₂ in both, and no such range is 0.05 eV wide. Within that stretch it comes nearest at 3.28 eV, where ε is −4.2 + 8.7i across c and 0.14 + 8.0i along c."]}, "run_times": {"this_property": ["r²SCAN single point with independent-particle optics (10 atoms, 256 k-points, 128-point k-mesh for the optics, 156 bands, k·p interpolation between the k-points): 2.2 min on 4 vCPUs (AMD EPYC)."]}}